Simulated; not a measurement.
{"formula": "C2H9N4NaO3S", "space_group": "P-1", "property": "refractive index and optical absorption", "method": {"name": "r²SCAN+rVV10 by independent particles, moved to HSE06's gap, without excitons, local fields, phonons or spin–orbit coupling", "program": "dft", "known_error": "In our tests on 54 crystals with direct gaps over 1.2 eV, it missed the refractive index measured below the gap by 3% on average, while Abbe numbers were about a quarter too high, and absorption near the edge was often only half the measured."}, "notes": ["Local fields would lower the index and the absorption most for light polarised perpendicular to its chains.", "Coordinates of k are in the reciprocal axes of the conventional cell.", "The remaining notes are on the crystal's structure and ground state.", "The gap in r²SCAN+rVV10 is typically 20 to 30% too narrow, by our tests."], "structure": {"cell": {"a": 6.281, "b": 6.847, "c": 9.462, "alpha": 104.78, "beta": 95.85, "gamma": 97.24}, "sites": [["Na", "2i", 0.2335, 0.3918, 0.0243], ["C", "2i", 0.2591, 0.6594, 0.5324], ["C", "2i", 0.3096, 0.0354, 0.6666], ["O", "2i", 0.1056, 0.2652, 0.2092], ["O", "2i", 0.1254, 0.7196, 0.114], ["O", "2i", 0.4021, 0.5498, 0.857], ["N", "2i", 0.218, 0.9423, 0.4253], ["N", "2i", 0.2388, 0.139, 0.4722], ["N", "2i", 0.2626, 0.8742, 0.5442], ["N", "2i", 0.2952, 0.203, 0.6191], ["H", "2i", -0.0311, 0.1713, 0.1764], ["H", "2i", 0.1314, 0.7794, 0.2198], ["H", "2i", 0.1419, 0.6101, 0.5987], ["H", "2i", 0.1698, 0.2273, 0.2945], ["H", "2i", 0.2143, 0.5755, 0.4167], ["H", "2i", 0.2494, 0.8015, 0.0922], ["H", "2i", 0.3617, 0.4444, 0.7622], ["H", "2i", 0.3825, 0.6801, 0.8378], ["H", "2i", 0.4198, 0.6354, 0.573], ["S", "2i", 0.371, 0.0199, 0.8425]], "relaxed_in": "r²SCAN+rVV10", "starting_structure": "a measured one from the Crystallography Open Database"}, "values": {"refractive_index_at_long_wavelengths": 1.66, "electronic_permittivity": 2.76, "refractive_index_at_589_nm": 1.69, "refractive_index_at_589_nm_by_polarisation": {"at 9° from a": 1.54, "perpendicular to the ac plane": 1.71, "at 15° from c": 1.81}, "birefringence_at_long_wavelengths": 0.248, "birefringence_at_589_nm": 0.273, "abbe_number": 33, "onset_of_direct_absorption_at_1_per_μm_eV": 4.64, "onset_above_band_gap_eV": 0.02, "onset_of_direct_absorption_at_10_per_μm_eV": 4.79, "direct_absorption_at_589_nm_per_μm": 0, "efficiency_of_an_ideal_solar_cell_0.5_μm_thick_by_direct_absorption_percent": 0.0}, "ground_state": {"method": "r²SCAN+rVV10", "program": "dft", "energy_above_hull_meV_per_atom": 165, "magnetic_order": "none"}, "notes_on_the_results": {"notes": ["Every transition is moved up by 0.95 eV, which makes the least direct gap 4.64 eV, as in HSE06. The band gap in HSE06 is 4.61 eV, and without phonons nothing is absorbed between the two.", "The transition across r²SCAN+rVV10's least direct gap, at a point near k = (−0.08, 0.14, 0.25), is weak: its Kane energy 2|p|²/m is 0.12 eV, as a mean over polarisations. The first transition at that point whose mean Kane energy is 1 eV or more lies 1.97 eV higher.", "Some polarisation reaches 1 per μm at 4.64 eV, and each has done so by 5.45 eV. But they don't all reach it at once until 6.15 eV.", "Up to 12 eV, the mean ε₂, smoothed, has 6 peaks, of which the lowest in energy and the most prominent are 0.87 at 5.2 eV, 2.1 at 5.7 eV, 2.6 at 8.0 eV and 3.0 at 10.5 eV.", "The onsets share the error of HSE06's gap. In our tests on crystals other than halides to which it gave 4 to 6 eV, HSE06 missed 14 measured band gaps by 0.4 eV on average, nearly always too narrow, and 28 edges of absorption by as much, either way.", "The remaining notes are on the crystal's structure and ground state.", "Its volume ends 7% smaller than in the measured structure from which it began. The calculation leaves out thermal and zero-point expansion."]}, "run_times": {"this_property": ["HSE06 single point with band energies (40 atoms, 18 k-points, bands at 8 k-points): 31 s on 16 vCPUs (AMD EPYC).", "r²SCAN+rVV10 single point with independent-particle optics, 2 runs (40 atoms, 48 k-points): 20 s (1 k-point for the optics, 60 empty bands) and 2.6 min (95 empty bands) on 16 vCPUs (AMD EPYC).", "Together these used 55 vCPU-minutes."]}}